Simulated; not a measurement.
{"material": "P6₃/mmc Zr(0001) on C2/m Sr₂Ru₃O₁₀(100)", "family": "joints between two conductors", "design": {"substrate": "Sr2Ru3O10", "film": "Zr", "fit": 1}, "method": "Our DFT code. r²SCAN+rVV10 with PAW at 480 eV and a dipole correction, on two stoichiometric slabs that meet at one interface, in vacuum. Each slab is about 12 Å thick. The learned potential PET-MAD, with D3, thins the strained film, relaxes each slab's far face, and searches the placings of a few stored endings. It moves a magnetic metal, and some other magnets, only as a whole, and those thin as a usual metal does. For up to three pairs of endings, DFT then relaxes up to 6 Å on each side of the interface, with the rest of the film rigid, and the same atoms of each slab alone. The values are those of the pair with the highest work of separation less the cost of its two cuts, which is the potential's less what the bare slabs gain in DFT. The crystals were relaxed once beforehand in VASP's r²SCAN+rVV10, and PET-MAD ranked their faces.", "check_against_measurements": {"summary": "The works were compared with published values for 30 pairs. The 6 pairs of solid elements, whose values rest on estimated surface energies, were 0.27 J/m² off (root mean square), but the 24 of a metal on a carbide, nitride or boride, mostly measured as liquid drops and then raised by 28% (the median by which the solid metals' calculated surface energies exceed their liquids' measured surface tensions), were 1.3 J/m² too high on average, and their differences hardly beat predicting none (1.15 against 1.26 J/m²). The work functions of 41 faces, nearly all of elements, were 0.31 eV off, and 0.11 eV too low on average. Works between other compounds, and the distance, are unchecked. About a fifth of the library was added after this comparison: most of its magnets, ordered alloys and semimetals, every crystal of over 24 atoms, and those with Pr, Nd or a noble gas.", "properties": {"work of separation": {"bar": "missed, with an error in a change of 1.18 J/m², against a bar of 0.45 and 1.44 for predicting no change", "least_change_taken_as_resolved": "1.45 J/m²"}, "contact potential": {"bar": "missed, with an error in a change of 0.41 eV, against a bar of 0.30 and 0.82 for predicting no change", "least_change_taken_as_resolved": "0.45 eV"}}}, "no_result": "In the learned potential PET-MAD the two crystals' atoms mix at once, so the search found no abrupt interface."}